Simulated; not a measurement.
{"material": "amorphous In₉₅Sn₅ oxide", "nominal_atomic_percent": {"In": 37.62, "O": 60.4, "Sn": 1.98}, "how_its_cells_were_made": "The learned potential PET-MAD-S 1.6 cooled 6 melts of about 101 atoms (starting temperature 3200 to 3600 K) at 73 to 210 K/ps, with its pressure corrected to DFT's, to 45% of their starting temperature, and then to 300 K in a few ps. VASP, in r²SCAN+rVV10 without spin, then relaxed each glass's atoms and volume at 0 K. Springs kept the hot anions from pairing. So fast a quench leaves more disorder than a real glass has, and the composition may really crystallise or unmix.", "cells": 6, "density": {"method": "The volume that VASP's r²SCAN+rVV10 gave after the learned potential's quench.", "known_error": "It was 4% from the measured density (root mean square) in 45 oxide glasses and dense films.", "g_per_cm3": 6.89}, "thermal_conductivity": {"method": "Calculated by the harmonic theory of Allen and Feldman, in r²SCAN+rVV10 without spin, by our plane-wave PAW DFT code. That relaxed each cell's atoms again at its volume, to 0.003 eV/Å, and found its force constants by perturbation theory, at 500 eV and Γ. They were interpolated to 4×4×4 wavevectors, with the long-ranged forces of the Born charges. A mode's diffusivity sums its couplings to the others by the heat flux, and we gave that sum's delta function a Gaussian's standard deviation of 0.96 to 0.99 meV, which is four spacings of the lower half of the modes. The modes have Bose–Einstein statistics, and the structure is frozen at every temperature. Anharmonicity, the long free paths of sound waves, any electrons' heat and a film's interfaces are left out.", "known_error": "It usually reads low, and it failed its check on films. For about 55 bulk oxide glasses at room temperature, it gave a median 0.8 of the measured value, and 0.65 to 1.1 for eight in ten. About a quarter of those were measured as diffusivities, which we multiplied by our own heat capacities. For 19 oxide and nitride films the median was 0.8 too, but that range was 0.5 to 1.6, and it predicted the changes between one laboratory's films no better than assuming none. In–Zn and In–Ga–Zn oxides read 0.45 to 0.75, and no oxide of Hf or Zr could be checked. Other temperatures are nearly unchecked, and the cold values can be much lower still, as Si₃N₄'s was at 100 K.", "numerical_tests": "In tests on three to fourteen oxide cells each, other k-points, a higher cutoff or HSE06 moved the value at 300 K by under 2%. Twice the atoms moved Al₂O₃'s by 2%, and SiO₂'s by −1 ± 8%. VASP's force constants, with our own sum, agreed within 3% in two cells.", "cautions": ["Some of these results are doubtful; see the notes after them."], "at_300_k_w_per_m_k": 0.811, "its_standard_error_over_the_cells": 0.01, "by_cell_at_300_k_w_per_m_k": {"1": 0.838, "2": 0.785, "3": 0.799, "4": 0.798, "5": 0.851, "6": 0.795}, "thermal_diffusivity_at_300_k_mm2_per_s": 0.327, "by_temperature_w_per_m_k": {"100 K": 0.459, "150 K": 0.602, "200 K": 0.7, "250 K": 0.766, "300 K": 0.811, "400 K": 0.864, "500 K": 0.892, "600 K": 0.909}, "notes_on_the_results": {"cautions": ["In cell 1, the Bragg reflections are near or over our limit for a glass, so there may be some crystalline order."]}}, "minimum_thermal_conductivity": {"method": "Cahill and Pohl's formula, for comparison, with the speeds of sound from Voigt's averages of VASP's r²SCAN+rVV10 elastic constants. For those a learned potential proposed how the ions follow a strain.", "known_error": "For about 75 oxides and nitrides, the value at 300 K was a median 1.0 times the measured one, and 0.7 to 1.6 for eight in ten. Such cells' Young's moduli average about a fifth under the measured ones, so the speeds are probably a tenth low.", "longitudinal_and_transverse_speeds_km_per_s": [4.98, 2.5], "at_300_k_w_per_m_k": 0.89, "at_high_temperature_w_per_m_k": 0.99}, "thermodynamics": {"method": "Our harmonic sums over the same r²SCAN+rVV10 modes of our DFT code, at constant volume.", "known_error": "They weren't checked against measurements. They leave out anharmonicity, expansion, the glass transition and the configurational entropy.", "heat_capacity_j_per_g_k": {"100 K": 0.165, "150 K": 0.238, "200 K": 0.293, "250 K": 0.332, "300 K": 0.36, "400 K": 0.394, "500 K": 0.413, "600 K": 0.424}, "vibrational_entropy_at_300_k_j_per_k_and_mole_of_atoms": 22.5, "zero_point_energy_mev_per_atom": 60.0}, "vibrations": {"method": "Our sums over the same harmonic r²SCAN+rVV10 modes and Allen–Feldman diffusivities of our DFT code, with the cells pooled. A participation ratio is 1 where all atoms share a mode's energy equally.", "known_error": "They weren't checked against measurements. In four cells of various glasses, VASP's wavenumbers agreed within about 5 cm⁻¹ (root mean square). So small a cell describes the lowest band poorly, and overstates a localised mode's participation ratio.", "columns": ["per cent of the modes", "their mean diffusivity in mm²/s", "per cent of the conductivity at 300 K", "their mean participation ratio at Γ", "per cent of the infrared intensity at Γ, by the Born charges of every cell"], "by_wavenumber_per_cm": {"0 to 50": [2.0, 0.838, 6.4, 0.2, 0.4], "50 to 100": [10.0, 0.471, 18.0, 0.28, 1.5], "100 to 150": [12.6, 0.422, 19.9, 0.31, 2.8], "150 to 200": [9.9, 0.388, 13.9, 0.35, 4.8], "200 to 250": [8.8, 0.264, 8.1, 0.35, 6.5], "250 to 300": [6.6, 0.181, 4.0, 0.3, 8.9], "300 to 350": [6.9, 0.244, 5.3, 0.27, 12.7], "350 to 400": [7.0, 0.285, 5.9, 0.28, 18.8], "400 to 450": [7.0, 0.298, 5.7, 0.29, 16.1], "450 to 500": [6.7, 0.273, 4.7, 0.28, 10.5], "500 to 550": [6.6, 0.237, 3.6, 0.25, 6.3], "550 to 600": [6.1, 0.199, 2.6, 0.21, 4.2], "600 to 650": [5.3, 0.146, 1.5, 0.16, 3.6], "650 to 700": [3.1, 0.072, 0.4, 0.08, 2.1], "700 to 750": [1.0, 0.022, 0.0, 0.03, 0.9], "750 to 800": [0.1, 0.008, 0.0, 0.02, 0.1]}}, "dielectric_response": {"method": "Perturbation theory in r²SCAN+rVV10 by our DFT code, on a shifted 2×2×2 mesh, with the ions' part from the harmonic modes at Γ. One soft mode can dominate that part in a cell, so these are medians over every cell.", "known_error": "These weren't themselves checked against measurements. In 356 oxide cells both constants were a median 2% above those of a method in VASP, whose static constant erred by about 25% against measured oxides. That one was 1.6 to 1.8 times too high for five of nine films with much La or Zr, and only 0.4 to 0.6 of the four highest measured constants, those of Nb₂O₅, SrTa₂O₆, LaLuO₃ and a bismuth borate.", "electronic_dielectric_constant": 4.55, "static_dielectric_constant": 17.3, "mean_born_charges_e": {"In": 3.27, "O": -2.17, "Sn": 3.98}}, "notes_on_the_results": {"remarks": ["1 of the 6 melts showed Bragg peaks at first, and ended amorphous only when cooled again, faster."]}, "run_times": ["r²SCAN+rVV10 relaxation, perturbation theory with a field and Allen–Feldman sums in our DFT code, 6 runs (101 atoms): 604 to 737 s each on 16 vCPUs (AMD EPYC)."]}